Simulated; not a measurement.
{"formula": "EuY2Cu2Al7", "space_group": "R-3m", "property": "Mössbauer parameters", "of": {"nucleus": "151Eu"}, "method": {"name": "r²SCAN", "program": "dft", "known_error": "In our tests its isomer shifts missed 26 measured ones by 1.3 mm/s on average, of a range of 14."}, "notes": ["The parameters are for atoms at rest. Velocities are for the γ ray of 21.54 keV. The coupling is eQVzz, for the ground level's tabulated quadrupole moment Q of +903 mb (Stone, IAEA, INDC(NDS)-0833, 2021).", "The isomer shift is against EuF₃, from the density at the nucleus by a straight line that is fitted to the measured shifts of 26 sites. It spreads the shifts of Eu(II) about half as widely again as they are measured. For Eu(III) it has held only in oxides and a fluoride. Beside Cl and Br, r²SCAN left that ion partly divalent, and its shift 4 mm/s too low. We haven't compared this nucleus's calculated couplings with measured ones.", "Spin–orbit coupling is left out, which can move the gradients at and beside Eu. In our tests it moved some heavy elements' by next to nothing, and Bi's in Bi₂Se₃ by over half.", "The gradients are those of the magnetic state, whose order, uneven filling of the orbitals or slight distortion can give a site a gradient or an asymmetry that the structure's symmetry forbids.", "In a metal, Eu that is really trivalent or of intermediate valence can come out too nearly divalent, with a shift that is several mm/s too low.", "The remaining notes are on the crystal's structure and ground state.", "r²SCAN puts Eu's filled 4f levels too high, which narrows the gap of a compound of divalent Eu or closes it, and its volume can be 5% too small.", "r²SCAN can choose the wrong magnetic order in a metal."], "values": {"sites": {"Eu": {"isomer_shift_mm_per_s": -7.6, "quadrupole_coupling_mm_per_s": 7.61, "Vzz_1e21_V_per_m2": 6.06, "asymmetry": 0.02, "Vzz_axis": "along c"}}}, "structure": {"cell": {"a": 5.528, "c": 25.426}, "sites": [["Eu", "3a", 0, 0, 0], ["Y", "6c", 0, 0, 0.142], ["Cu", "6c", 0, 0, 0.3352], ["Al", "3b", 0, 0, 0.5], ["Al", "18h", 0.1637, 0.8363, 0.2546]], "relaxed_in": "r²SCAN", "starting_structure": "a guess, made by putting other elements into another crystal's structure, and relaxing or resizing it with learned potentials"}, "ground_state": {"method": "r²SCAN", "program": "dft", "energy_above_hull_meV_per_atom": 0, "magnetic_order": "antiferromagnetic"}, "notes_on_the_results": {"notes": ["No hyperfine field is given, since in our tests at Eu and Gd its contact part was 3 to 8 times the whole measured field."]}, "run_times": {"this_property": ["r²SCAN single point with electric field gradients, 2 runs (24 atoms, 420 k-points, spin-polarised): 7.8 to 65 min each on 32 vCPUs (Intel Xeon).", "r²SCAN single point with electric field gradients (24 atoms, 210 k-points, spin-polarised): 95 s on 16 vCPUs (Intel Xeon).", "r²SCAN single point with electric field gradients, with its SCF unconverged (24 atoms, 210 k-points, spin-polarised): 7.5 min on 16 vCPUs (Intel Xeon).", "Together these used 41 vCPU-hours."]}}